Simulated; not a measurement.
{"formula": "TaBe2", "space_group": "Fd-3m", "property": "electric field gradients and quadrupole couplings", "method": {"name": "r²SCAN", "program": "dft", "known_error": "In our tests on 74 crystals, 83 quadrupole couplings of various elements lay typically 10% from the measured ones, and within 25% four times in five, though small ones can be far off."}, "notes": ["The gradients are for atoms at rest. Vzz is the tensor's principal value of largest size. A coupling is the size of eQVzz/h, for the isotope's tabulated quadrupole moment Q (Stone, IAEA, INDC(NDS)-0833, 2021).", "Spin–orbit coupling is left out, which can move the gradients at and beside Ta. In our tests it moved some heavy elements' by next to nothing, and Bi's in Bi₂Se₃ by over half.", "The remaining notes are on the crystal's structure and ground state.", "A real form can lie above another if it is made at high pressure or temperature. DFT can also misrank two forms, as r²SCAN puts rutile above anatase, and hcp Co above bcc."], "values": {"sites": {"Ta": {"Vzz_1e21_V_per_m2": 0.0}, "Be": {"Vzz_1e21_V_per_m2": 0.39, "asymmetry": 0.0, "Vzz_axis": "along ⟨111⟩", "isotope": "9Be", "quadrupole_coupling_size_MHz": 0.503, "highest_NQR_line_MHz": 0.251}}}, "structure": {"origin_choice": 2, "cell": {"a": 6.509}, "sites": [["Ta", "8a", 0.125, 0.125, 0.125], ["Be", "16d", 0.5, 0.5, 0.5]], "relaxed_in": "r²SCAN", "starting_structure": "a calculated one from the Materials Project"}, "ground_state": {"method": "r²SCAN", "program": "dft", "energy_above_hull_meV_per_atom": 31, "magnetic_order": "none"}, "notes_on_the_results": {"notes": ["Among the atoms of Be, Vzz lies along 4 different directions.", "The remaining notes are on the crystal's structure and ground state.", "Another structure of this formula, one from OQMD in space group P6/mmm, lies 11 meV per atom below the crystal."]}, "run_times": {"this_property": ["r²SCAN single point with electric field gradients, 2 runs (6 atoms): 6 s (14×14×14 k-mesh) and 8 s (18×18×18 k-mesh) on 4 vCPUs (AMD EPYC)."]}}